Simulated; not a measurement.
{"formula": "Ba2Mn2S5", "space_group": "C2/m", "property": "altermagnetism and spin splitting", "method": {"name": "r²SCAN", "program": "dft", "known_error": "Its classing of a given order agreed with a second analysis for all 137 antiferromagnets in our tests, so it is as sure as the calculated order and structure."}, "notes": ["These values belong to the calculated collinear order, which may well not be the real one, and another order would have others.", "In the calculated order, spins are opposed in all of the Mn–Mn pairs at 3.53 Å and in none at 4.15 Å. The real crystal's pattern can be another.", "The remaining notes are on the crystal's structure and ground state.", "r²SCAN can choose the wrong magnetic order, or give one to a crystal that really has none."], "caution": "The crystal's structure or ground state is in some doubt; see the notes after the results.", "structure": {"cell": {"a": 13.13, "b": 4.15, "c": 8.069, "beta": 93.79}, "sites": [["Ba", "4i", 0.42, 0, 0.6992], ["Mn", "4i", 0.1629, 0, 0.884], ["S", "2a", 0, 0, 0], ["S", "4i", 0.102, 0, 0.6133], ["S", "4i", 0.2495, 0, 0.1524]], "relaxed_in": "r²SCAN", "starting_structure": "a calculated one from the Alexandria database"}, "values": {"is_altermagnet": false, "largest_spin_moment_within_a_sphere_μB": 3.51}, "ground_state": {"method": "r²SCAN", "program": "dft", "energy_above_hull_meV_per_atom": 85, "magnetic_order": "antiferromagnetic"}, "notes_on_the_results": {"notes": ["It isn't an altermagnet, since a translation takes one spin's atoms to the other's, which makes the two spins' bands the same at every k-point. None of the orders that were searched is one.", "The remaining notes are on the crystal's structure and ground state.", "Without a U, the gap in r²SCAN of a compound with moments on an open d shell can be several times too narrow."]}}